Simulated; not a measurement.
{"formula": "In2O3", "space_group": "Pbcn", "property": "point defect", "of": {"defect": "Al on In's site"}, "method": {"name": "r²SCAN supercell at one k-point, searched from several starting structures in PBEsol, relaxed in VASP, given its energies by single points in our DFT code, corrected for its size, and set against HSE06's band edges", "program": "VASP 6.6.1 for the supercells' structures, with our DFT code for their energies, our DFT code for the band edges and the permittivity, and pydefect 0.10.1 for the correction", "known_error": "This sort of defect wasn't checked systematically, but donors' levels deeper than 0.1 eV were 0.4 eV from measured ones on average, and anion vacancies' 0.6 eV; formation energies were 0.5 eV off for Schottky and Frenkel pairs, nearly all in halides, and a like calculation of neutral oxygen vacancies was 0.8 eV off. All those tests but the oxygen vacancies' had VASP's energies for the supercells, and not our DFT code's. The cells weren't relaxed again in our DFT code, which would usually change the energies only slightly."}, "notes": ["Charges from +2 to −2 were calculated, in a supercell of 80 atoms whose images lie 11.0 Å apart. There, at one mean-value k-point, away from Γ, VASP relaxed 16 defect structures with PBEsol, and then, with r²SCAN, the best at each charge that the defect held. A relaxation stops, often at its first step in the second functional, once it is predicted to gain under 4 meV more in the first or 8 meV in the second, and that gain is counted. One that runs out of steps may have up to 50 meV left. The size correction (after Kumagai and Oba) uses a static permittivity of 12.1 to 15.0 by axis.", "O₂ is taken as no richer than at 1000 K and 1 bar, and all else is at 0 K.", "An electron that might trap itself beside it wasn't sought. This Al has no valence electron left to give once the defect's charge is 0, so at +2 the further holes are on the host's atoms. Only the nearest neighbours are listed, so longer bonds may be left out. HSE06 often makes so wide a gap too narrow, by a few tenths of an eV or, in the widest, by over 2 eV, so levels may lie further from one edge or both than is given, and one just inside the true gap may be missed. The edges' error also passes into the formation energies of charged states, and of those with a shallow or localised carrier.", "The remaining notes are on the crystal's structure and ground state.", "The gap of an oxide of Zn, Cd, In or tetravalent Sn in r²SCAN is often half the real one."], "caution": "Some of these results are doubtful; see the notes after them.", "values": {"host_band_gap_eV": 2.48, "stable_charges": [0], "further_charges_may_be_stable": true, "transition_levels": [], "formation_energy_with_fermi_level_at_valence_band_top_eV": {"0": 1.1}, "formation_energy_with_fermi_level_in_mid_gap_eV": 1.1, "growth_for_these_energies": {"favours_the_defect": "most", "chemical_potentials_from_elements_at_0_K_eV": {"Al": -4.01, "In": -0.22}, "in_equilibrium_with": ["solid In₃AlO₆ from Alexandria"]}}, "structure": {"cell": {"a": 7.974, "b": 5.516, "c": 5.611}, "sites": [["In", "8d", 0.1146, 0.2475, 0.0288], ["O", "4c", 0, 0.9573, 0.25], ["O", "8d", 0.1508, 0.3903, 0.3955]], "relaxed_in": "r²SCAN", "starting_structure": "a calculated one from the Materials Project"}, "ground_state": {"method": "r²SCAN", "program": "our DFT code", "energy_above_hull_meV_per_atom": 39, "magnetic_order": "none"}, "notes_on_the_results": {"notes": ["Aligned by the mean electrostatic potential, HSE06's valence-band top lies 0.74 eV below r²SCAN's, and its conduction-band bottom 0.15 eV above r²SCAN's, whose gap is 1.59 eV with the supercell's settings. Unless it is said below, a deep level stays put while those edges move, so its depth changes by that edge's shift.", "The formation energies and levels are from single points in our DFT code with r²SCAN, at the same k-point, on the structures that VASP relaxed: the perfect cell's and the defect's at charges of +2, +1 and 0. The elements' energies are our DFT code's too, as the chemical potentials are. The structures, the spins, the orbitals that decide which states count and the relaxation that follows a capture are VASP's. So are r²SCAN's own gap and band edges above.", "At a charge of 0, it has 6 O at 1.92 to 2.10 Å, where In had 6 O at 2.14 to 2.30 Å. At a charge of +1, with one unpaired electron and 85% of the atoms' spin on two O, it has 6 O at 1.93 to 2.02 Å, where In had 6 O at 2.14 to 2.30 Å. At a charge of +2, it has 6 O at 1.88 to 2.02 Å, where In had 6 O at 2.14 to 2.30 Å, and lies 0.4 Å off the site, and one O atom has moved 0.9 Å towards the defect's site, and two O have formed a bond of 1.53 Å.", "The following capture's numbers are only for information, and aren't settled, since the energy of one of its two charges isn't. At a charge of +1 the defect can capture an electron from the conduction-band bottom, which frees 1.55 eV. The atoms then move, by 2.8 amu^½ Å in mass-weighted distance, and give 1.16 eV to phonons, so the emission peaks at 0.39 eV. Of that relaxation, 0.26 eV is the correction for the cell's size, mostly for the ions' polarisation beyond it. The motion and its forces are only those within the cell. By the forces that set off that motion, the phonons' mean energy is 52 meV, and so the Huang–Rhys factor is 22. That makes the band 0.58 eV wide at half its height in the cold, and 0.66 eV at 300 K. The two states' parabolas cross 0.03 eV up, which is the classical barrier to capture without light. Any error in HSE06's gap passes into these energies.", "At a charge of +1, but for the move of the valence-band top to HSE06's, holes are bound hardly more deeply than in the perfect crystal, if at all, and may lie on the host. So that charge isn't counted. Whether a charge more positive than 0 is stable isn't known, since that turns on an energy that this method can't give.", "These numbers aren't settled, and are only for information. With the Fermi level at the valence-band top, the formation energy came out at −0.68 eV at a charge of +2 and 0.17 eV at +1. Counted from the valence-band top, the runs put the level (+2/+1) at 0.85 eV and the level (+1/0) at 0.93 eV.", "The remaining notes are on the crystal's structure and ground state.", "The crystal lies 39 meV per atom above another structure of this formula, a measured one (COD 2310009) in space group Ia-3."]}, "run_times": {"this_property": ["Our DFT code, r²SCAN single point, 5 runs: from 10 s (20 atoms, 36 k-points) to 81 s (80 atoms, 1 k-point, spin-polarised, charged cell) on 4 vCPUs, summing to 3.4 min.", "Our DFT code, HSE06 single point with band energies (20 atoms, 32 k-points, bands at 2 k-points): 2.6 min on 16 vCPUs (Intel Xeon).", "Our DFT code, r²SCAN single point with band energies (20 atoms, 90 k-points, bands at 4 k-points): 10 s on 4 vCPUs (AMD EPYC).", "Our DFT code, r²SCAN DFPT Γ-point phonons, permittivity and Born charges with their ground state (20 atoms, 72 k-points, further k-points of its own for the field's response): 2.3 min on 16 vCPUs (AMD EPYC).", "pydefect, finite-size charge corrections, 16 runs: 2 to 3 s each on 4 vCPUs (AMD EPYC), summing to 35 s.", "Its runs, timed or not, include those on the perfect crystal, and any on an element, but not those behind its hull of competing phases."]}}